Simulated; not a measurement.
{"formula": "HfZrNiSi2", "space_group": "C2/m", "property": "optical response and colour of a metal", "method": {"name": "r²SCAN", "program": "dft", "known_error": "In our tests on 21 metals, its reflectance near 633 nm missed the measured one by 4 percentage points in the median, but by 19 to 28 in copper, TiN and AuAl₂, and in an earlier test by 38 in VN."}, "notes": ["The spectrum is that of independent particles, without local fields or spin–orbit coupling. The free electrons' damping isn't calculated, but taken as 0.1 eV. The transitions between bands are smeared by 0.1 eV, and their lifetimes, which would smooth peaks and dips, are left out.", "A reflectance is a flat surface's at normal incidence, and the colour is that of its mirror reflection in daylight. They and ε are means over polarisations. The film is free-standing and has that mean ε, and the sunlight is AM1.5G. The sphere is far smaller than the wavelength, and a value for a range is a mean over photon energy.", "The lowest plasmon is taken as the first energy at which ε₁ rises through zero with an ε₂ under 2, or under 5 if that zero is sharp. The strongest peak of energy loss can lie far higher. Over 8 eV ε₁ often grazes zero, so the plasmon can be many eV wide, and another zero could have counted. Its energy hasn't been tested against measurement."], "structure": {"cell": {"a": 9.725, "b": 3.874, "c": 9.448, "beta": 117.99}, "sites": [["Hf", "4i", 0.1891, 0, 0.1028], ["Zr", "4i", 0.0032, 0, 0.6769], ["Ni", "4i", 0.2816, 0, 0.6486], ["Si", "4i", 0.3529, 0, 0.4355], ["Si", "4i", 0.4807, 0, 0.1172]], "relaxed_in": "r²SCAN", "starting_structure": "a calculated one from the Open Quantum Materials Database"}, "values": {"unscreened_plasma_energy_of_free_electrons_eV": 2.97, "least_unscreened_plasma_energy_over_polarisations_eV": 2.7, "polarisation_of_plasmon_and_onset": "in the direction in which the crystal conducts best", "lowest_plasmon_eV": 18.62, "interband_onset_eV": null, "reflectance_percent": {"450 nm": 44, "550 nm": 48, "633 nm": 53, "650 nm": 53}, "permittivity_at_633_nm": {"ε1": 3.6, "ε2": 22}, "interband_ε2": {"0.5 eV": 46, "0.75 eV": 32, "1 eV": 28, "1.25 eV": 23, "1.5 eV": 23, "2 eV": 21, "3 eV": 14, "5 eV": 11}, "colour_CIELAB": {"L*": 75, "a*": 2, "b*": 5, "C*": 6}, "sunlight_absorbed_by_an_opaque_piece_percent": 48, "daylight_through_a_10_nm_film_percent": 26, "width_of_hyperbolic_range_eV": 0.0, "absorption_of_a_small_sphere_in_water_um2_per_um3": {"400 to 700 nm": 14, "700 to 1350 nm": 5.1}, "mean_interband_ε2_from_800_to_2500_nm": 29}, "ground_state": {"method": "r²SCAN", "program": "dft", "energy_above_hull_meV_per_atom": 13, "magnetic_order": "none"}, "notes_on_the_results": {"notes": ["The free electrons' plasma energy is 2.97 eV (3.3 at 31° from c, 2.9 along b and 2.7 at 59° from a). The plasmon is given for light polarised in the direction in which the crystal conducts best. That polarisation's ε₁ first rises through zero at 1.28 eV, but with an ε₂ of 22 that is too damped to count as a plasmon. The lowest zero that is sharp, or has little loss, is the plasmon at 18.62 eV.", "For light polarised in the direction in which the crystal conducts best, the ε₂ of the transitions between bands is already over 1 at 0.3 eV, the lowest energy that is looked at, so no onset is given. A clear window, in which it stays under 1 just above the plasmon, is looked for only where the plasmon lies under 5 eV.", "At 633 nm, depending on the polarisation, the reflectance runs from 51 to 53%, a contrast of 2 points.", "The absorption of a small sphere of it in water has no strong, clear peak between 0.5 and 5 eV, but rises to 41 μm² per μm³ by 5 eV. The sphere's plasmon needs ε₁ near −3.5 and a small ε₂.", "From 5.33 eV to 6.82 eV, ε₁ is negative for one polarisation and positive for another, and that is the widest of several such stretches. But to count as hyperbolic it has to be larger in size than ε₂ in both, and no such range is 0.05 eV wide. Within that stretch it comes nearest at 6.64 eV, where ε is −1.2 + 9.9i along b and 1.1 + 9.6i at 9° from a."]}, "run_times": {"this_property": ["r²SCAN single point with independent-particle optics (10 atoms, 450 k-points, 143 bands, k·p interpolation between the k-points): 57 s on 16 vCPUs (AMD EPYC)."]}}